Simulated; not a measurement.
{"formula": "RbGe2SiP3", "space_group": "Pmc2_1", "property": "orbital make-up of the electronic states", "method": {"name": "r²SCAN+rVV10, with Löwdin's projections of the states", "program": "our DFT code", "known_error": "In our tests on 61 crystals, our DFT code and VASP agreed within 0.05 eV on a centre and 1 point on a share nine times in ten, but another choice of orbitals often changes a share by 10 to 60% of itself, and typically moves a centre by 0.1 eV, or by 0.3 for an early metal's d and 0.7 for a metal's p."}, "notes": ["Our DFT code projects the states on free atoms' orbitals, made orthogonal by Löwdin's method, and our own script averages over energy, so counts and shares are approximate.", "A shell's centre is the mean energy of the middle 80% of its filled states, over all its element's atoms, and its marks are the means around their 10% and 90% points. Its count includes its share of the bonds, so a formally empty shell has one too.", "Energies are from the valence-band top, and states are counted down to −17 eV. A shell may have gaps between its marks, so its centre is a mean and needn't be a level. Weight in a distant band can pull a mark far out, and the centre too.", "The shares of the highest filled and the lowest empty state are means over any states that are degenerate with them. Those within 0.3 eV can differ, since a flatter band nearby can outweigh that state.", "The rest of the states lies in shells that aren't named, such as most elements' outer s, or in no orbital, as between the atoms. Most metals' empty p shells aren't projected on, so their neighbours' counts and shares take in part of that weight.", "These states are calculated without spin–orbit coupling, which would split Rb 4p."], "caution": "The crystal's structure or ground state is in some doubt; see the notes after the results.", "values": {"filled_shells": {"Rb 4p": {"electrons_per_atom": 6.0, "centre_eV": -11.58, "lower_mark_eV": -12.1, "upper_mark_eV": -11.2}, "Ge 4s": {"electrons_per_atom": 1.4, "centre_eV": -8.17, "lower_mark_eV": -12.8, "upper_mark_eV": -2.2}, "Ge 4p": {"electrons_per_atom": 2.5, "centre_eV": null, "lower_mark_eV": null, "upper_mark_eV": -0.5}, "Si 3p": {"electrons_per_atom": 2.5, "centre_eV": null, "lower_mark_eV": null, "upper_mark_eV": -1.2}, "P 3p": {"electrons_per_atom": 3.7, "centre_eV": -3.01, "lower_mark_eV": -7.5, "upper_mark_eV": -0.9}}, "shares_within_0.3_eV_of_the_valence_band_top_percent": {"Ge 4p": 50, "P 3p": 29, "Ge 4s": 9, "Si 3p": 5, "the rest": 7}, "shares_within_0.3_eV_of_the_conduction_band_bottom_percent": {"P 3p": 45, "Ge 4s": 27, "Ge 4p": 6, "the rest": 22}, "shares_of_the_highest_filled_state_percent": {"Ge 4p": 48, "P 3p": 33, "Ge 4s": 8, "Si 3p": 5, "the rest": 6}, "shares_of_the_lowest_empty_state_percent": {"P 3p": 46, "Ge 4s": 28, "Ge 4p": 4, "the rest": 22}}, "structure": {"cell": {"a": 3.613, "b": 9.416, "c": 10.627}, "sites": [["Rb", "2a", 0, 0.1079, 0], ["Ge", "2a", 0, 0.2592, 0.2973], ["Ge", "2b", 0.5, 0.35, 0.5886], ["Si", "2a", 0, 0.4891, 0.862], ["P", "2a", 0, 0.3064, 0.7218], ["P", "2b", 0.5, 0.1845, 0.4286], ["P", "2b", 0.5, 0.4291, 0.987]], "relaxed_in": "r²SCAN+rVV10", "starting_structure": "a calculated one, made by putting other elements into a structure from the Materials Project or the Crystallography Open Database and relaxing it with the learned potential PET-OMat"}, "ground_state": {"method": "r²SCAN+rVV10", "program": "our DFT code", "energy_above_hull_meV_per_atom": 56, "magnetic_order": "none"}, "notes_on_the_results": {"notes": ["Part of Ge 4p lies far down, among the s bands, which pull its lower mark down to −10.7 eV, and can pull its centre too, which comes out at −3.66 eV, so neither is given as a value.", "Part of Si 3p lies far down, among the s bands, which pull its lower mark down to −11.3 eV, and can pull its centre too, which comes out at −4.65 eV, so neither is given as a value.", "The highest energy at which Rb 4p holds most of the states is −11.23 eV, with no empty range between that and the next filled states.", "The remaining notes are on the crystal's structure and ground state.", "At its size, the gap in r²SCAN+rVV10 is typically 20 to 40% too narrow, by our tests, and can be under half the real one."]}, "run_times": {"this_property": ["Our DFT code, r²SCAN+rVV10 single point with density of states (14 atoms, 63 k-points, 540-point k-mesh for the density of states): 65 s on 16 vCPUs (Intel Xeon)."]}}